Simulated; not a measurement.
{"formula": "PdSe2", "space_group": "Pbca", "property": "the optical frequencies, with the atoms that move in each", "method": {"name": "lattice dynamics at Γ, starting from the crystal as relaxed in MS2", "program": "VASP 6.6.1", "run_in": "MS2", "as_run": ["VASP calculated the vibrations at Γ from displacements in MS2, for the relaxed crystal."], "in_general": "The harmonic frequencies at the zone centre of the primitive cell are calculated in the ground state's own method and magnetic order, for a metal or an insulator. They leave out the longitudinal shift, anharmonicity and the rest of the zone, so they can't show that a crystal is stable. Against 15 or more crystals' measurements, r²SCAN's and HSE06's highest frequency was typically 2 or 3% off, more if soft. Our DFT code gives the force constants, or VASP the forces on displaced atoms, from which our own scripts take them. The scripts impose the crystal's symmetry and the acoustic sum rule, and find the modes."}, "notes": ["VASP calculated the vibrations at Γ from displacements in MS2, for the relaxed crystal."], "caution": "Some of these results are doubtful; see the notes after them.", "values": {"lowest_optical_vibration_at_Γ_in_cm⁻¹": 15, "highest_vibration_at_Γ_without_the_longitudinal_shift_in_cm⁻¹": 270}, "structure": {"cell": {"a": 5.716, "b": 5.859, "c": 8.201}, "sites": [["Pd", "4a", 0, 0, 0], ["Se", "8c", 0.1106, 0.1183, 0.4101]], "relaxed_in": "MS2", "starting_structure": "a measured one from the Crystallography Open Database"}, "notes_on_the_results": {"notes": ["Optical vibrations at Γ in cm⁻¹, each with the element that has the largest share of its kinetic energy: 15 (59% Se), 23 (59% Se), 31 (58% Pd), 77 (88% Pd), 79 (92% Pd), 97 (94% Se), 99 (97% Se), 118 (62% Se), 119 (54% Pd), 126 (59% Se), 128 (60% Se), 131 (56% Se), 132 (56% Se), 145 (100% Se), 146 (100% Se), 147 (100% Se), 147 (100% Se), 206 (100% Se), 207 (100% Se), 213 (65% Pd), 214 (64% Pd), 219 (100% Se), 222 (100% Se), 226 (66% Pd), 226 (66% Pd), 253 (58% Pd), 255 (57% Pd), 258 (57% Pd), 258 (57% Pd), 260 (100% Se), 262 (100% Se), 270 (100% Se), 270 (100% Se). In a polar crystal these are the transverse frequencies.", "The lowest frequency is too near zero to tell whether the crystal would distort, since for such a vibration a real one under 20 cm⁻¹ can't be told from an imaginary one.", "Each element's frequency in cm⁻¹, if one of its atoms moved in every primitive cell, all in step, with the other atoms held, as a root mean square over sites and directions: Pd 166 and Se 183. The root mean square of all the frequencies at Γ, with the three acoustic ones as zero, is 177 cm⁻¹."], "on_the_method": {"caveats": ["The lowest frequency is too near zero to tell whether the crystal would distort, since for such a vibration a real one under 20 cm⁻¹ can't be told from an imaginary one."]}}, "run_times": {"this_calculation": ["VASP, MS2 forces in one displaced cell for Γ phonons, 18 runs (12 atoms): from 3.2 min (90 k-points) to 29 min (336 k-points) on 16 vCPUs, summing to 4.0 h."]}}